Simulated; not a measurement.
{"formula": "Sr2TiO(PO4)2", "space_group": "Cc", "property": "refractive index and optical absorption", "method": {"name": "r²SCAN by independent particles, moved to HSE06's gap, without excitons, local fields, phonons or spin–orbit coupling", "program": "dft", "known_error": "In our tests on 54 crystals with direct gaps over 1.2 eV, it missed the refractive index measured below the gap by 3% on average, while Abbe numbers were about a quarter too high, and absorption near the edge was often only half the measured."}, "notes": ["The onsets share the error of HSE06's gap. In our tests on 35 oxides of early transition metals to which it gave over 4 eV, HSE06's gap was always wider than the measured one, mostly an edge of absorption, by 1.0 eV on average.", "Coordinates of k are in the reciprocal axes of the conventional cell.", "The remaining notes are on the crystal's structure and ground state.", "In a wide-gap oxide of Ti, V, Nb, Ta, Mo or W, the gap in r²SCAN is typically 0 to 15% below the measured edge of absorption, by our tests."], "values": {"refractive_index_at_long_wavelengths": 1.82, "electronic_permittivity": 3.31, "refractive_index_at_589_nm": 1.85, "refractive_index_at_589_nm_by_polarisation": {"at 23° from c": 1.81, "along b": 1.82, "at 54° from a": 1.92}, "birefringence_at_long_wavelengths": 0.094, "birefringence_at_589_nm": 0.106, "abbe_number": 34, "onset_of_direct_absorption_at_1_per_μm_eV": 4.55, "onset_above_band_gap_eV": 0.02, "onset_of_direct_absorption_at_10_per_μm_eV": 4.88, "direct_absorption_at_589_nm_per_μm": 0, "efficiency_of_an_ideal_solar_cell_0.5_μm_thick_by_direct_absorption_percent": 0.0}, "structure": {"cell": {"a": 7.376, "b": 15.866, "c": 6.767, "beta": 120.54}, "sites": [["Sr", "4a", -0.0018, 0.0444, -0.0021], ["Sr", "4a", 0, 0.3758, 0.5], ["Ti", "4a", 0.2342, 0.2474, 0.2357], ["P", "4a", -0.0007, 0.1626, 0.5003], ["P", "4a", -0.0006, 0.4236, 0.0001], ["O", "4a", 0.0017, 0.2075, 0.0037], ["O", "4a", 0.11, 0.1068, 0.7135], ["O", "4a", 0.1219, 0.3643, 0.214], ["O", "4a", 0.1563, 0.2224, 0.4769], ["O", "4a", 0.1628, 0.4769, 0.9858], ["O", "4a", 0.3371, 0.0233, 0.5168], ["O", "4a", 0.3433, 0.2771, 0.0221], ["O", "4a", 0.3774, 0.1349, 0.2853], ["O", "4a", 0.3889, 0.3935, 0.7876]], "relaxed_in": "r²SCAN", "starting_structure": "a calculated one from the Materials Project"}, "ground_state": {"method": "r²SCAN", "program": "dft", "energy_above_hull_meV_per_atom": 0, "magnetic_order": "none"}, "notes_on_the_results": {"notes": ["Every transition is moved up by 1.26 eV, which makes the least direct gap 4.54 eV, as in HSE06. That is also its band gap.", "The transition across r²SCAN's least direct gap, at the zone-boundary point k = (0, 1, 0), is weak: its Kane energy 2|p|²/m is 0.25 eV, as a mean over polarisations. The first transition at that point whose mean Kane energy is 1 eV or more lies 1.47 eV higher.", "Some polarisation reaches 1 per μm at 4.54 eV, and at 4.72 eV all of them do, a spread of 0.19 eV. The first polarisation lies nearly perpendicular to the bc plane and the last along b, 90° apart.", "Up to 12 eV, the mean ε₂, smoothed, has peaks of 2.5 at 5.4 eV and 1.4 at 7.5 eV."]}, "run_times": {"this_property": ["HSE06 single point with band energies (28 atoms, 20 k-points, bands at 4 k-points): 48 s on 16 vCPUs (AMD EPYC).", "r²SCAN single point with independent-particle optics, 2 runs (28 atoms, 48 k-points): 60 s (1 k-point for the optics, 72 empty bands) and 12 min (107 empty bands) on 4 vCPUs (AMD EPYC).", "Together these used 67 vCPU-minutes."]}}